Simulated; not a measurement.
{"material": "amorphous Si₇₇N₁₇O₆ at 2.220 g/cm³", "family": "covalent amorphous films", "design": {"base": "Si", "second": "O", "second_percent": 6, "third": "N", "third_percent": 17, "fourth": null, "fourth_percent": 0, "packing": 89}, "nominal_atomic_percent": {"N": 17.0, "O": 6.0, "Si": 77.0}, "method": "Learned potentials (NEPs) cooled 6 melts of about 100 atoms (starting temperature 2900 to 3200 K) at 5 to 20 K/ps, at the design's density. Of several coolings of each, the amorphous one of lowest energy was annealed by the learned potential PET-MAD. The amorphous ones were 6 from NEP89. r²SCAN+rVV10 then relaxed each glass's atoms at 0 K. Springs hindered gas molecules from forming while it was hot, and where there is Si they also hinder any O from bonding to C or H. The density is an input. So fast a quench leaves far more dangling bonds than a real film has, and the composition may really crystallise or unmix. VASP then calculated the cells in r²SCAN+rVV10 at one k-point, without spin. A cell counts as relaxed if no force is over 0.15 eV/Å. A learned potential proposes how the ions follow a strain or a field, and directions in which it slides are pinned. That can leave one cell's modulus a fifth too high. The moduli are Voigt's averages, an upper bound. Neighbours are counted within 0.4 Å of the sum of their covalent radii but not across four-membered rings, and their means are over the atoms other than hydrogen. The mean bond length averages each kind of bond's median, and leaves out bonds to hydrogen. The formation energy is from the elements' crystals and molecules, whose runs had their own cutoff and k-meshes, with no correction. The electrons' responses are plain r²SCAN's. The spectrum is of independent electrons on a finer mesh, with the empty bands raised by HSE06's shift. The index is at 633 nm, from ε∞ in a finite field, with that spectrum's dispersion. A defect's absorption can pull a cell's index below √ε∞.", "check_against_measurements": {"summary": "Against measurements on deposited films, at their measured densities, this method's mean error, and its root-mean-square error in a change, were: Young's modulus 15% high and 31% (9 cases, and 4 with no value); index 31% high and 76% (10 cases, and 7 with no value); dielectric constant κ 4% low and 23% (13 cases, and 1 with no value). Over amorphous materials of all sorts, they were 1% high and 2% for 50 bond lengths, and 1% high and 13% for 53 coordination numbers. The index did no better than predicting no change. No formation energy or thermal conductivity was compared.", "properties": {"Young's modulus": {"bar": "missed, with an error in a change of 31%, against a bar of 22% and 143% for predicting no change", "least_change_taken_as_resolved": "37%"}, "dielectric constant κ": {"bar": "missed, with an error in a change of 23%, against a bar of 15% and 40% for predicting no change", "least_change_taken_as_resolved": "27%"}, "mean bond length": {"bar": "missed, with an error in a change of 2.7% among films, against a bar of 2% and 22% for predicting no change", "least_change_taken_as_resolved": "4%"}, "mean coordination number": {"bar": "missed, with an error in a change of 13% (15% among films), against a bar of 10% and 69% for predicting no change", "least_change_taken_as_resolved": "17%"}}, "failed": {"refractive index": "an error in a change of 76%, against a bar of 3.5% and 18% for predicting no change"}}, "caution": "Some of these results are doubtful; see the notes after them.", "density_g_per_cm3": {"mean": 2.22, "standard_error": 0.0, "cells": 6}, "youngs_modulus_gpa": {"mean": 107.17, "standard_error": 1.939, "cells": 6}, "refractive_index": {"mean": 3.577, "standard_error": 0.022, "cells": 2}, "static_dielectric_constant": {"mean": 14.403, "standard_error": 0.282, "cells": 2}, "mean_coordination": {"mean": 3.623, "standard_error": 0.01, "cells": 6}, "mean_bond_length_angstrom": {"mean": 2.167, "standard_error": 0.004, "cells": 6}, "formation_energy_ev_per_atom": {"mean": -0.297, "standard_error": 0.008, "cells": 6}, "pressure_gpa": {"mean": -3.925, "standard_error": 0.491, "cells": 6}, "reuss_lower_bound_on_youngs_modulus_gpa": 104.808, "neighbours": {"N": {"Si": {"number": 3.01, "median_distance_angstrom": 1.765}}, "O": {"Si": {"number": 2.0, "median_distance_angstrom": 1.644}}, "Si": {"N": {"number": 0.665, "median_distance_angstrom": 1.765}, "O": {"number": 0.156, "median_distance_angstrom": 1.644}, "Si": {"number": 3.065, "median_distance_angstrom": 2.395}}}, "notes_on_the_results": {"remarks": ["Cell 2 gave no response to a field. Its ε∞ was very uneven or far too large, as a level in the gap can make it, and is left out.", "Cell 4 gave no response to a field. Its gap in r²SCAN is under 0.25 eV, which is too narrow for a finite field.", "Cell 3's response to a field is kept, but is doubtful. Its gap in r²SCAN is under 0.25 eV on the spectrum's finer mesh, and defect levels often inflate such a cell's ε∞, which here is 12.2.", "Where a cell's gap on that mesh is over 0.25 eV, ε∞ is 11.5.", "The cells that count have small voids, as 2% of their volume lies over 2.5 Å from any atom.", "HSE06's highest filled and lowest empty levels at Γ, which may be a defect's, lie 1.03, 0.61, 0.56, 0.37 eV apart in the cells. It puts the six levels on each side of the gap 0.37 eV further apart, on average, than r²SCAN does.", "The cells' own indices are 3.600, 3.555.", "These cells' mean spectrum absorbs at the index's wavelength (α is about 200,000 cm⁻¹), so that figure is the real part."]}, "run_times": ["melt and quenches on learned NEPs in LAMMPS, and an anneal on PET-MAD-S 1.6, 6 runs (97 to 103 atoms): 3,481 to 3,842 s each on 4 vCPUs (AMD EPYC).", "r²SCAN+rVV10 relaxation in VASP, 6 runs (97 to 103 atoms): 436 to 1,806 s each on 16 vCPUs (AMD EPYC, Intel Xeon).", "r²SCAN response to a field in VASP, 3 runs (97 to 103 atoms): 1,542 to 3,824 s each on 16 vCPUs (AMD EPYC, Intel Xeon).", "r²SCAN response to a field in VASP (again, by damped steps, as the Born charges had missed their sum rule), 2 runs (97 to 103 atoms): 2,673 to 12,685 s each on 16 vCPUs (AMD EPYC, Intel Xeon).", "r²SCAN+rVV10 force constants in VASP, 3 runs (97 to 103 atoms): 787 to 1,319 s each on 16 vCPUs (AMD EPYC).", "r²SCAN+rVV10 elastic constants in VASP, 6 runs (97 to 103 atoms): 1,141 to 1,897 s each on 16 vCPUs (AMD EPYC, Intel Xeon).", "HSE06 levels in VASP, 4 runs (97 to 103 atoms): 127 to 189 s each on 16 vCPUs (AMD EPYC).", "r²SCAN optical spectrum in VASP, 4 runs (97 to 103 atoms): 439 to 869 s each on 16 vCPUs (AMD EPYC).", "r²SCAN response to a field in VASP, with no result: 110 s on 16 vCPUs (AMD EPYC)."]}